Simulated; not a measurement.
{"formula": "KIn3O2F6", "space_group": "P-3m1", "property": "electric field gradients and quadrupole couplings", "method": {"name": "r²SCAN", "program": "dft", "known_error": "In our tests on 74 crystals, 83 quadrupole couplings of various elements lay typically 10% from the measured ones, and within 25% four times in five, though small ones can be far off."}, "notes": ["The gradients are for atoms at rest. Vzz is the tensor's principal value of largest size. A coupling is the size of eQVzz/h, for the isotope's tabulated quadrupole moment Q (Stone, IAEA, INDC(NDS)-0833, 2021).", "Spin–orbit coupling is left out, which can move the gradients at and beside In. In our tests it moved some heavy elements' by next to nothing, and Bi's in Bi₂Se₃ by over half.", "The remaining notes are on the crystal's structure and ground state.", "The gap of a halide in r²SCAN is typically 25 to 35% too narrow, by our tests."], "structure": {"cell": {"a": 6.467, "c": 5.928}, "sites": [["K", "1a", 0, 0, 0], ["In", "3f", 0.5, 0, 0.5], ["O", "2d", "1/3", "2/3", 0.3434], ["F", "6i", 0.1732, 0.8268, 0.6946]], "relaxed_in": "r²SCAN", "starting_structure": "a calculated one, made by putting other elements into a structure from the Materials Project or the Crystallography Open Database and relaxing it with the learned potential PET-OMat"}, "values": {"sites": {"K": {"Vzz_1e21_V_per_m2": -2.03, "asymmetry": 0.0, "isotope": "39K", "quadrupole_coupling_size_MHz": 2.96, "highest_NQR_line_MHz": 1.48}, "In": {"Vzz_1e21_V_per_m2": -19.4, "asymmetry": 0.16, "Vzz_axis": "towards a neighbouring O", "isotope": "115In", "quadrupole_coupling_size_MHz": 363, "highest_NQR_line_MHz": 60.3}, "O": {"Vzz_1e21_V_per_m2": -5.9, "asymmetry": 0.0, "isotope": "17O", "quadrupole_coupling_size_MHz": 3.65, "highest_NQR_line_MHz": 1.1}, "F": {"Vzz_1e21_V_per_m2": -6.49, "asymmetry": 0.79}}}, "ground_state": {"method": "r²SCAN", "program": "dft", "energy_above_hull_meV_per_atom": 74, "magnetic_order": "none"}, "notes_on_the_results": {"notes": ["By Löwdin's projections, In's p orbital along the axis of Vzz holds 0.37 electrons, and the two across it 0.31 each on average. These counts move charge from anions to cations, so they compare only between sites with like neighbours, and to about 0.03 electron. In our tests an imbalance of under 0.2 electron followed the gradient poorly."]}, "run_times": {"this_property": ["r²SCAN single point with electric field gradients (12 atoms, 180 k-points): 17 s on 4 vCPUs (Intel Xeon).", "r²SCAN single point (12 atoms, 180 k-points): 19 s on 4 vCPUs (Intel Xeon).", "Together these used 2.4 vCPU-minutes."]}}